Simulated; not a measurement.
{"formula": "TiO2", "space_group": "Pnma", "property": "elastic stiffness", "method": {"name": "r²SCAN, from the stresses under strains of about 1% with the atoms relaxed, at 0 K", "program": "dft", "known_error": "In our tests of r²SCAN on semiconductors and insulators without moments, the bulk modulus was typically 6% from the measured one (167 crystals), and the shear modulus 4%, mostly too high (57)."}, "notes": ["The constants are the independent ones, in Voigt's notation, with x along a and y in the plane of a and b.", "The first three moduli are a polycrystal's, as Hill's means of Reuss's and Voigt's bounds, and they give the sound speeds and the Debye temperature. The hydrostatic bulk modulus is a single crystal's, in the limit of zero pressure. The minimum conductivity is Cahill's estimate of what vibrations alone would carry in the same solid fully disordered, at high temperature, and isn't the crystal's.", "An elastically stable crystal can still have unstable vibrations.", "The remaining notes are on the crystal's structure and ground state.", "A crystal with this formula and space group has been made, but this one began from another, predicted structure, and needn't have the same arrangement of atoms.", "In a wide-gap oxide of Ti, V, Nb, Ta, Mo or W, the gap in r²SCAN is typically 0 to 15% below the measured edge of absorption, by our tests."], "caution": "Some of these results are doubtful; see the notes after them.", "values": {"bulk_modulus_GPa": 26.4, "shear_modulus_GPa": 23.3, "young_modulus_GPa": 54.0, "poisson_ratio": 0.16, "elastically_stable": true, "elastic_constants_GPa": {"C11": 22.5, "C12": -12.7, "C13": 8.7, "C22": 132, "C23": 64.8, "C33": 64.4, "C44": 53.6, "C55": 25.5, "C66": 24.2}, "density_g_per_cm3": 2.69, "hydrostatic_bulk_modulus_GPa": 15.0, "bulk_modulus_bounds_GPa": [15.0, 37.9], "shear_modulus_bounds_GPa": [15.4, 31.2], "universal_anisotropy_index": 6.7, "bulk_over_shear_modulus": 1.13, "young_moduli_along_x_y_z_GPa": [14.5, 45.5, 22.2], "linear_compressibilities_along_x_y_z_per_TPa": [59.7, 19.0, -11.6], "longitudinal_sound_speed_km_per_s": 4.62, "transverse_sound_speed_km_per_s": 2.94, "mean_sound_speed_km_per_s": 3.23, "debye_temperature_K": 379, "minimum_lattice_thermal_conductivity_W_per_m_K": 0.9}, "measured": ["Measured on TiO2 (P42/mnm): Debye temperature 781 K (from elastic constants, from Voigt-Reuss-Hill speeds of measured elastic constants).", "Measured on TiO2 (tetragonal): Debye temperature 758 K (4 K).", "Measured on TiO2 (rutile, P42/mnm): Debye temperature 760 K.", "Measured on TiO2 (phase not stated): Poisson's ratio 0.28 (polycrystal, 298 K).", "Measured on TiO2 (P42/mnm): Poisson's ratio 0.276 (Hill average of measured elastic constants).", "Measured on TiO2 (tetragonal): Poisson's ratio 0.268 (293 K, polycrystal average from single-crystal data).", "Measured on TiO2 (phase not stated): Young's modulus 280 GPa (typical, dense ceramic).", "Measured on TiO2 (phase not stated): Young's modulus 284.2 GPa (ceramic, pore-free).", "Measured on TiO2 (rutile, P42/mnm): Young's modulus 283 GPa (ceramic).", "Measured on TiO2 (rutile, P42/mnm): bulk modulus 216 GPa (isothermal).", "Measured on TiO2 (rutile, P42/mnm): bulk modulus 213.6 GPa (single crystal, 298 K, isothermal, ultrasonic).", "Measured on TiO2 (phase not stated): density 4.26 g/cm³.", "Measured on TiO2 (phase not stated): density 4.24 g/cm³ (given as specific gravity).", "Measured on TiO2 (phase not stated): density 4.26 g/cm³ (theoretical density).", "Measured on TiO2 (phase not stated): longitudinal speed of sound 9.15 km/s (298 K).", "Measured on TiO2 (rutile, P42/mnm): longitudinal speed of sound 9.26 km/s (polycrystal, Hill average from single-crystal data).", "Measured on TiO2 (rutile, P42/mnm): longitudinal speed of sound 9.262 km/s (single crystal, 298 K, Hill average from single-crystal constants, ultrasonic pulse).", "Measured on TiO2 (phase not stated): shear modulus 112 GPa (298 K, isotropic average from single-crystal elastic constants).", "Measured on TiO2 (rutile, P42/mnm): shear modulus 112.4 GPa (ultrasonic).", "Measured on TiO2 (rutile, P42/mnm): shear modulus 112.4 GPa (298 K, isotropic average).", "Measured on TiO2 (rutile, P42/mnm): transverse speed of sound 5.076 km/s (single crystal, 298 K, Hill average from single-crystal constants, Brillouin scattering).", "Measured on TiO2 (rutile, P42/mnm): transverse speed of sound 5.138 km/s (single crystal, 298 K, Hill average from single-crystal constants, ultrasonic pulse).", "Measured on TiO2 (rutile, P42/mnm): transverse speed of sound 5400 m/s (average value)."], "structure": {"cell": {"a": 5.857, "b": 3.723, "c": 9.036}, "sites": [["Ti", "4c", 0.0061, 0.25, 0.1356], ["O", "4c", 0.5359, 0.25, 0.5829], ["O", "4c", 0.2736, 0.25, 0.2265]], "relaxed_in": "r²SCAN", "starting_structure": "a calculated one from the Open Quantum Materials Database"}, "ground_state": {"method": "r²SCAN", "program": "dft", "energy_above_hull_meV_per_atom": 67, "magnetic_order": "none"}, "notes_on_the_results": {"notes": ["The crystal is so anisotropic that its polycrystal's moduli are only a rough guide.", "The remaining notes are on the crystal's structure and ground state.", "The crystal's relaxation moved far from the starting structure.", "The crystal lies 67 meV per atom above another structure of this formula, a measured one (COD 7206075) in space group I4_1/amd."]}, "run_times": {"this_property": ["r²SCAN relaxation in a fixed cell for the elastic constants, 7 runs (12 atoms, 108 k-points): from 5 s (1 step) to 35 s (7 steps) on 16 vCPUs (Intel Xeon), summing to 1.9 min."]}}